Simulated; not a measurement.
{"formula": "NbW2Se4S2", "space_group": "R3m", "property": "plasma frequency and Fermi velocity", "method": {"name": "r²SCAN+rVV10", "program": "The DFT code and BoltzTraP2 26.3.1", "known_error": "In our tests on 28 metals, its plasma frequencies missed the measured ones by 13% in the median and were mostly too high, most of all in the magnets Fe and FeSn, at 1.7 and 2.6 times the measured."}, "notes": ["BoltzTraP2 interpolated the bands from 3554 irreducible k-points. The sums over the Fermi surface are at 300 K, without spin–orbit coupling. The plasma frequency is Drude's, unscreened. All electrons are taken to have one mean free path λ, which isn't calculated. Correlations that make electrons heavier are left out.", "These are the figures of the magnetic order that is given, and can change much with that order."], "caution": "The crystal's structure or ground state is in some doubt; see the notes after the results.", "structure": {"cell": {"a": 3.316, "c": 57.546}, "sites": [["Nb", "3a", 0, 0, 0], ["W", "3a", 0, 0, 0.2232], ["W", "3a", 0, 0, 0.7766], ["Se", "3a", 0, 0, 0.0811], ["Se", "3a", 0, 0, 0.1387], ["Se", "3a", 0, 0, 0.8611], ["Se", "3a", 0, 0, 0.9187], ["S", "3a", 0, 0, 0.3061], ["S", "3a", 0, 0, 0.3606]], "relaxed_in": "r²SCAN+rVV10", "starting_structure": "a calculated one from the Alexandria database"}, "values": {"plasma_frequency_eV": 1.28, "rms_fermi_velocity_1e5_m_per_s": 1.99, "resistivity_times_mean_free_path_1e-16_ohm_m2": 72.4, "lowest_plasma_frequency_eV": 0.45, "highest_plasma_frequency_eV": 1.53, "resistivity_times_mean_free_path_along_best_axis_1e-16_ohm_m2": 50.1, "resistivity_times_mean_free_path_along_worst_axis_1e-16_ohm_m2": 664}, "ground_state": {"method": "r²SCAN+rVV10", "program": "dft", "energy_above_hull_meV_per_atom": 28, "magnetic_order": "antiferromagnetic", "kind_of_order_is_decided_in_this_method": false}, "notes_on_the_results": {"notes": ["The plasma frequency is 1.53 eV in the ab plane and 0.45 along c, with a root mean square of 1.28. On their own k-mesh, these sums have 0.32 states per eV and atom at the Fermi level.", "The resistivity times λ is 50.1 × 10⁻¹⁶ Ω m² in the ab plane and 664 along c, with a harmonic mean of 72.4.", "The remaining notes are on the crystal's structure and ground state.", "The crystal's relaxation began in space group P3m1 with 9 atoms in the primitive cell, and didn't keep that symmetry.", "The magnetic order is undecided, since the lowest states are too close to rank with confidence. DFT often gives a metal weak moments that the real one lacks, so this one's may not be real."]}, "run_times": {"this_property": ["r²SCAN+rVV10 single point with band energies, 17 runs (18 atoms, 288 k-points, spin-polarised): from 92 s (bands at 57 k-points) to 5.0 min (bands at 508 k-points) on 16 vCPUs (AMD EPYC), summing to 62 min.", "BoltzTraP2, band interpolation and Boltzmann transport, 4 runs (18 atoms, 12 bands): from 3 s (57 irreducible k-points) to 9 s (1,202 irreducible k-points) on 4 vCPUs (AMD EPYC), summing to 20 s.", "BoltzTraP2, band interpolation and Boltzmann transport (18 atoms, 12 bands, 3,554 irreducible k-points): 2.4 min on 32 vCPUs (AMD EPYC).", "Together these used 18 vCPU-hours."]}}